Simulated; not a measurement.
{"series": "HfI* → Hf* + I*, on the clean faces of conductors", "what_changes": "the face", "about": "These values are gathered from the members' own records, and the series may have further members that aren't given here. A pair of members is compared in the methods that have both. The methods disagree on it if two put it in opposite orders, each by more than any stated margin, and it's otherwise too close to tell if one is within that margin. Signs are counted likewise. A percentage is null where the mean size is within the margin. Agreement between methods doesn't show that they're right.", "quantities": [{"quantity": "the reaction's energy, in eV", "methods_and_checks": ["Plane-wave PAW DFT. rev-vdW-DF2 made the structures and vibrations, from starts that learned potentials proposed, and r²SCAN+rVV10, optB88-vdW and RPBE are single points on those structures. optB88-vdW is close kin to rev-vdW-DF2, so their agreement shows little, and RPBE has no dispersion, so it binds large fragments too weakly. A star marks what is adsorbed. Each fragment is alone in its cell on a clean face, where a film that grows is crowded and rough. Energies are electronic, with no zero-point energy unless they say so. Against 9 binding energies of H, O and small molecules on Ru, Rh and Ir, derived from measurements, the mean absolute error was 0.33 eV (29% of the mean size) in rev-vdW-DF2, 0.49 (43%) in r²SCAN+rVV10, 0.33 (29%) in optB88-vdW and 0.29 (25%) in RPBE. In rev-vdW-DF2, all of them were too strong. RPBE's error is mostly that of NH₃ and two alkanes, which it binds too weakly or not at all. In rev-vdW-DF2, 7 differences between them of over 0.2 eV (0.61 on average) were 25% off, and 100% had the right sign. So rev-vdW-DF2 missed our pass mark (0.2 eV and 25%, with differences under 50% off and 85% right in sign). Trends between faces are barely tested. No measured case had a halogen, a precursor or a large ligand, or was on Mo or a compound. In all 26 whole reactions that were checked against tabulated enthalpies (of metal halides, carbonyls and RuO₄), all four methods put the way from the gaseous precursor to the film too far uphill, by a mean 1.6 to 1.9 eV a molecule (47% to 57% of the mean size). Their spread doesn't show this error, and how it's shared among the steps is unknown."], "members": [{"member": "HfN(100)", "rev-vdW-DF2": 0.52, "r²SCAN+rVV10": 0.48, "optB88-vdW": 0.46, "RPBE": 0.43}, {"member": "HfSi(210)", "rev-vdW-DF2": 0.97, "r²SCAN+rVV10": 1.16, "optB88-vdW": 0.95, "RPBE": 0.98}], "agreement": {"margin": 0.05, "all methods but RPBE": {"on_each_member's_sign": {"agree": 2, "disagree": 0}, "on_each_pair's_order": {"agree": 1, "disagree": 0}}, "all methods": {"on_each_member's_sign": {"agree": 2, "disagree": 0}, "on_each_pair's_order": {"agree": 1, "disagree": 0}}, "r²SCAN+rVV10 against rev-vdW-DF2": {"on_each_member's_sign": {"agree": 2, "disagree": 0}, "on_each_pair's_order": {"agree": 1, "disagree": 0}, "mean_difference": 0.075, "mean_absolute_difference_as_percent_of_the_mean_size": 15.4, "mean_absolute_difference_in_changes_between_members_as_percent_of_their_mean_size": 51.1}, "optB88-vdW against rev-vdW-DF2": {"on_each_member's_sign": {"agree": 2, "disagree": 0}, "on_each_pair's_order": {"agree": 1, "disagree": 0}, "mean_difference": -0.04, "mean_absolute_difference_as_percent_of_the_mean_size": 5.4, "mean_absolute_difference_in_changes_between_members_as_percent_of_their_mean_size": 8.9}, "RPBE against rev-vdW-DF2": {"on_each_member's_sign": {"agree": 2, "disagree": 0}, "on_each_pair's_order": {"agree": 1, "disagree": 0}, "mean_difference": -0.04, "mean_absolute_difference_as_percent_of_the_mean_size": 6.7, "mean_absolute_difference_in_changes_between_members_as_percent_of_their_mean_size": 22.2}}}, {"quantity": "the barrier, as the rise from the reactants to the highest of them, the top and the products, in eV", "methods_and_checks": ["Plane-wave PAW DFT. rev-vdW-DF2 made the structures and vibrations, from starts that learned potentials proposed, and r²SCAN+rVV10, optB88-vdW and RPBE are single points on those structures. optB88-vdW is close kin to rev-vdW-DF2, so their agreement shows little, and RPBE has no dispersion, so it binds large fragments too weakly. A star marks what is adsorbed. Each fragment is alone in its cell on a clean face, where a film that grows is crowded and rough. Energies are electronic, with no zero-point energy unless they say so. Against 15 barriers of small molecules on Ru, Rh, Ir and NiAl, derived from measurements (three are those of functionals that match molecular beams, one of them RPBE), the mean absolute error was 0.41 eV (46% of the mean size) in rev-vdW-DF2, 0.50 (55%) in r²SCAN+rVV10, 0.35 (39%) in optB88-vdW and 0.16 (18%) in RPBE. On average rev-vdW-DF2 put the 7 from the gas 0.56 eV (77%) too low, the 5 splittings on the surface 0.29 eV (31%) too low and the 3 recombinations 0.28 eV (22%) too high. In rev-vdW-DF2, 29 differences between them of over 0.2 eV (0.87 on average) were 58% off, and 86% had the right sign. So rev-vdW-DF2 missed our pass mark (0.2 eV and 25%, with differences under 50% off and 85% right in sign). RPBE met it. Trends between faces are barely tested. No measured case had a halogen, a precursor or a large ligand, or was on Mo or a silicide. In all 26 whole reactions that were checked against tabulated enthalpies (of metal halides, carbonyls and RuO₄), all four methods put the way from the gaseous precursor to the film too far uphill, by a mean 1.6 to 1.9 eV a molecule (47% to 57% of the mean size). Their spread doesn't show this error, and how it's shared among the steps is unknown."], "members": [{"member": "HfN(100)", "rev-vdW-DF2": 0.52, "r²SCAN+rVV10": 0.49, "optB88-vdW": 0.46, "RPBE": 0.48}, {"member": "HfSi(210)", "rev-vdW-DF2": 0.97, "r²SCAN+rVV10": 1.16, "optB88-vdW": 0.95, "RPBE": 0.98}], "agreement": {"margin": 0.05, "all methods but RPBE": {"on_each_member's_sign": {"agree": 2, "disagree": 0}, "on_each_pair's_order": {"agree": 1, "disagree": 0}}, "all methods": {"on_each_member's_sign": {"agree": 2, "disagree": 0}, "on_each_pair's_order": {"agree": 1, "disagree": 0}}, "r²SCAN+rVV10 against rev-vdW-DF2": {"on_each_member's_sign": {"agree": 2, "disagree": 0}, "on_each_pair's_order": {"agree": 1, "disagree": 0}, "mean_difference": 0.08, "mean_absolute_difference_as_percent_of_the_mean_size": 14.8, "mean_absolute_difference_in_changes_between_members_as_percent_of_their_mean_size": 48.9}, "optB88-vdW against rev-vdW-DF2": {"on_each_member's_sign": {"agree": 2, "disagree": 0}, "on_each_pair's_order": {"agree": 1, "disagree": 0}, "mean_difference": -0.04, "mean_absolute_difference_as_percent_of_the_mean_size": 5.4, "mean_absolute_difference_in_changes_between_members_as_percent_of_their_mean_size": 8.9}, "RPBE against rev-vdW-DF2": {"on_each_member's_sign": {"agree": 2, "disagree": 0}, "on_each_pair's_order": {"agree": 1, "disagree": 0}, "mean_difference": -0.015, "mean_absolute_difference_as_percent_of_the_mean_size": 3.4, "mean_absolute_difference_in_changes_between_members_as_percent_of_their_mean_size": 11.1}}}]}